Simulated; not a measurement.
{"material": "monolayer Bi₂Se₃ on TiN(110)", "family": "contacts to monolayer semiconductors", "design": {"channel": "Bi2Se3", "contact": "TiN", "face": "(110)"}, "system": "monolayer Bi₂Se₃ on TiN(110)", "channel": "Bi₂Se₃", "contact": "TiN", "contact_structure": "rock salt", "contact_face": "(110)", "method": "One unstrained sheet on a slab of the contact, relaxed in r²SCAN+rVV10 by our DFT code, with 0.1 eV of Gaussian smearing, from a structure that the learned potential PET-MAD had chosen and relaxed. The Fermi level and the electrostatic potential are from r²SCAN+rVV10 single points in our DFT code. The work of separation is from r²SCAN+rVV10 single points on the whole and its two parts, in our DFT code. The free sheet's HSE06 band edges, from our DFT code, with spin–orbit shifts from HSE06 runs with and without the coupling in our DFT code, are placed by the electrostatic potential at the sheet's innermost atoms. The values are the cells' weighted mean. The check against measurements used spin–orbit shifts from r²SCAN+rVV10 in VASP, and wasn't repeated with the shifts that are used here.", "check_against_measurements": {"summary": "Against published spectra of 18 monolayers on clean conductors (such as those of Bruix et al.), hole barriers were 0.20 eV off (root mean square, and 0.64 at worst), and the change from one channel to another 0.13 eV off, while three monolayer transistors' electron barriers (Xing et al. and Liu et al.) were 0.16 to 0.63 eV under the calculated ones. The change from one contact to another is much less sure: in those spectra it was 0.23 eV off, no better than predicting no change (0.20), and in devices, mostly of thicker flakes that were calculated as one sheet, it was 0.34 eV off against 0.42, a gain that rests on one laboratory's series, with only 5 of 14 large calculated changes measured at half their size or more. One more measured contact gave no result, as its relaxation didn't settle. A later comparison, with one spectrum each of MoSSe, WSSe, PtTe₂, phosphorene, arsenene and PbI₂ (such as that of Sakano et al.), was worse: their hole barriers were 0.38 eV off (0.73 for phosphorene), and a change of channel 0.41 eV, against 0.73 for predicting none. Beyond those, only the dichalcogenides of Mo and W, PtSe₂, InSe and GaSe were compared. The other properties, the metallic compounds and most of the other contacts weren't.", "properties": {"electron barrier": {"bar": "missed, with an error of 0.23 eV in a change of contact in spectra, against 0.20 for predicting no change, though it met the bar in devices and, over all the spectra, for a change of channel", "least_change_taken_as_resolved": "0.45 eV"}, "hole barrier": {"bar": "missed, with an error of 0.23 eV in a change of contact in spectra, against 0.20 for predicting no change, though it met the bar in devices and, over all the spectra, for a change of channel", "least_change_taken_as_resolved": "0.45 eV"}}, "failed": {"a barrier's change between two contacts, against spectra": "an error in a change of 0.23 eV, against a bar of 0.40 and 0.20 for predicting no change, though it beat that against devices"}}, "limits": "This is an ideal, clean and static contact to an undoped sheet, unlike a metal that is evaporated straight onto one. The free sheet's edges are moved rigidly, which leaves out the contact's screening of the gap and the mixing of their states. Barriers read from transistors can be far lower. Only pure Fe, Co and Ni have spin, and no charge density wave is looked for, though a contact's free top layer can relax into one. The sheet can shift one thin slab's work function by up to about 0.3 eV.", "caution": "Some of these results are doubtful; see the notes after them.", "definitions": "The electron barrier is the sheet's conduction edge less the Fermi level, and the hole barrier the Fermi level less its valence edge. The spacing is between the two facing planes of atoms. The work of separation parts the two without letting either relax.", "free_sheet": {"structure": "quintuple layer", "lattice_A": [4.129, 4.129], "ionisation_energy_eV": 6.283, "electron_affinity_eV": 5.511}, "values": {"electron_barrier_eV": -0.612, "hole_barrier_eV": 1.384, "work_function_of_slab_underside_eV": 3.077, "vacuum_level_change_on_adding_sheet_eV": 1.859, "rigid_work_of_separation_J_per_m2": 2.665, "spacing_between_outer_planes_A": 2.255}, "cells": [{"contact_thickness": "6 planes", "contact_strains": [0.0261, -0.0226], "area_A2": 88.61, "weight": 0.5, "values": {"electron_barrier_eV": -0.603, "hole_barrier_eV": 1.374, "work_function_of_slab_underside_eV": 3.051, "vacuum_level_change_on_adding_sheet_eV": 1.892, "rigid_work_of_separation_J_per_m2": 2.647, "spacing_between_outer_planes_A": 2.255}, "largest_force_eV_per_A": 0.039, "structure_from_learned_potential": {"cell_A": [[4.129, 0.0, 0.0], [0.0, 21.457, 0.0], [0.0, 0.0, 31.292]], "symbols": ["Bi", "Bi", "Se", "Se", "Se", "Bi", "Bi", "Se", "Se", "Se", "Bi", "Bi", "Se", "Se", "Se", "Bi", "Bi", "Se", "Se", "Se", "Bi", "Bi", "Se", "Se", "Se", "Bi", "Bi", "Se", "Se", "Se", "Ti", "Ti", "Ti", "Ti", "Ti", "Ti", "Ti", "N", "N", "N", "N", "N", "N", "N", "Ti", "Ti", "Ti", "Ti", "Ti", "Ti", "Ti", "N", "N", "N", "N", "N", "N", "N", "Ti", "Ti", "Ti", "Ti", "Ti", "Ti", "Ti", "N", "N", "N", "N", "N", "N", "N", "Ti", "Ti", "Ti", "Ti", "Ti", "Ti", "Ti", "N", "N", "N", "N", "N", "N", "N", "Ti", "Ti", "Ti", "Ti", "Ti", "Ti", "Ti", "N", "N", "N", "N", "N", "N", "N", "Ti", "Ti", "Ti", "Ti", "Ti", "Ti", "Ti", "N", "N", "N", "N", "N", "N", "N"], "positions_A": [[3.417, 10.883, 22.212], [5.474, 11.881, 18.372], [3.462, 13.29, 20.03], [3.637, 10.858, 16.557], [5.409, 12.078, 23.812], [5.42, 14.397, 22.24], [7.394, 15.78, 18.376], [5.2, 16.716, 20.196], [4.683, 14.235, 16.566], [7.521, 15.509, 23.778], [3.426, 18.057, 22.404], [5.852, 19.596, 18.678], [3.783, 20.527, 20.587], [3.868, 18.38, 16.911], [5.423, 18.933, 24.042], [5.677, 21.741, 22.714], [6.172, 22.667, 18.292], [5.696, 23.971, 21.005], [4.124, 22.596, 16.446], [7.803, 22.854, 24.292], [3.643, 25.249, 22.642], [6.045, 26.228, 18.482], [3.86, 27.434, 20.462], [4.013, 25.955, 16.503], [5.718, 26.658, 24.178], [5.742, 28.744, 22.46], [6.566, 29.199, 18.287], [5.328, 31.258, 20.256], [4.434, 29.156, 16.405], [7.819, 30.104, 23.871], [0.001, 0.014, 14.261], [-0.004, 3.03, 14.444], [-0.0, 6.099, 14.436], [-0.024, 9.224, 14.415], [0.013, 12.279, 14.466], [0.01, 15.285, 14.325], [-0.002, 18.387, 14.331], [2.04, 18.387, 14.315], [2.066, -0.022, 14.292], [2.058, 3.039, 14.321], [2.078, 6.12, 14.31], [2.064, 9.207, 14.306], [2.041, 12.284, 14.321], [2.137, 15.344, 14.29], [2.062, 19.916, 13.016], [2.064, 1.53, 13.006], [2.066, 4.578, 13.035], [2.061, 7.663, 13.03], [2.059, 10.75, 13.03], [2.076, 13.794, 13.009], [2.074, 16.86, 13.02], [4.138, 16.865, 12.99], [4.127, 19.894, 12.967], [4.129, 1.524, 12.952], [4.131, 4.578, 12.98], [4.126, 7.669, 12.983], [4.126, 10.758, 12.993], [4.139, 13.799, 12.981], [4.13, 18.392, 11.457], [4.13, 0.0, 11.457], [4.13, 3.065, 11.457], [4.13, 6.131, 11.457], [4.13, 9.196, 11.457], [4.13, 12.261, 11.457], [4.13, 15.327, 11.457], [2.065, 15.327, 11.434], [2.065, 18.392, 11.434], [2.065, 0.0, 11.434], [2.065, 3.065, 11.434], [2.065, 6.131, 11.434], [2.065, 9.196, 11.434], [2.065, 12.261, 11.434], [2.065, 16.859, 9.934], [2.065, 19.925, 9.934], [2.065, 1.533, 9.934], [2.065, 4.598, 9.934], [2.065, 7.663, 9.934], [2.065, 10.729, 9.934], [2.065, 13.794, 9.934], [0.0, 13.794, 9.971], [0.0, 16.859, 9.971], [0.0, 19.925, 9.971], [0.0, 1.533, 9.971], [0.0, 4.598, 9.971], [0.0, 7.663, 9.971], [0.0, 10.729, 9.971], [4.13, 15.327, 8.396], [4.13, 18.392, 8.396], [4.13, 0.0, 8.396], [4.13, 3.065, 8.396], [4.13, 6.131, 8.396], [4.13, 9.196, 8.396], [4.13, 12.261, 8.396], [2.065, 12.261, 8.436], [2.065, 15.327, 8.436], [2.065, 18.392, 8.436], [2.065, 0.0, 8.436], [2.065, 3.065, 8.436], [2.065, 6.131, 8.436], [2.065, 9.196, 8.436], [2.065, 13.794, 7.166], [2.065, 16.859, 7.166], [2.065, 19.925, 7.166], [2.065, 1.533, 7.166], [2.065, 4.598, 7.166], [2.065, 7.663, 7.166], [2.065, 10.729, 7.166], [4.13, 10.729, 7.0], [4.13, 13.794, 7.0], [4.13, 16.859, 7.0], [4.13, 19.925, 7.0], [4.13, 1.533, 7.0], [4.13, 4.598, 7.0], [4.13, 7.663, 7.0]]}, "structure_after_dft": {"cell_A": [[4.129, 0.0, 0.0], [0.0, 21.457, 0.0], [0.0, 0.0, 31.292]], "symbols": ["Bi", "Bi", "Se", "Se", "Se", "Bi", "Bi", "Se", "Se", "Se", "Bi", "Bi", "Se", "Se", "Se", "Bi", "Bi", "Se", "Se", "Se", "Bi", "Bi", "Se", "Se", "Se", "Bi", "Bi", "Se", "Se", "Se", "Ti", "Ti", "Ti", "Ti", "Ti", "Ti", "Ti", "N", "N", "N", "N", "N", "N", "N", "Ti", "Ti", "Ti", "Ti", "Ti", "Ti", "Ti", "N", "N", "N", "N", "N", "N", "N", "Ti", "Ti", "Ti", "Ti", "Ti", "Ti", "Ti", "N", "N", "N", "N", "N", "N", "N", "Ti", "Ti", "Ti", "Ti", "Ti", "Ti", "Ti", "N", "N", "N", "N", "N", "N", "N", "Ti", "Ti", "Ti", "Ti", "Ti", "Ti", "Ti", "N", "N", "N", "N", "N", "N", "N", "Ti", "Ti", "Ti", "Ti", "Ti", "Ti", "Ti", "N", "N", "N", "N", "N", "N", "N"], "positions_A": [[3.379, 10.92, 22.123], [5.42, 11.948, 18.332], [3.4, 13.354, 20.069], [3.556, 10.942, 16.573], [5.362, 12.128, 23.711], [5.369, 14.475, 22.195], [7.347, 15.794, 18.388], [5.157, 16.817, 20.238], [4.891, 14.438, 16.703], [7.452, 15.625, 23.744], [3.352, 18.104, 22.346], [5.857, 19.537, 18.644], [3.79, 20.67, 20.489], [3.849, 18.415, 16.93], [5.348, 19.019, 23.983], [5.66, 21.748, 22.646], [6.26, 22.592, 18.328], [5.63, 24.033, 20.976], [4.182, 22.578, 16.482], [7.787, 22.847, 24.236], [3.598, 25.256, 22.616], [6.009, 26.194, 18.434], [3.87, 27.388, 20.392], [3.988, 25.967, 16.497], [5.655, 26.715, 24.125], [5.708, 28.766, 22.364], [6.586, 29.191, 18.307], [5.266, 31.273, 20.185], [4.452, 29.193, 16.433], [7.8, 30.11, 23.764], [-0.003, -0.002, 14.294], [-0.004, 3.04, 14.433], [0.007, 6.102, 14.431], [-0.023, 9.225, 14.413], [-0.011, 12.253, 14.41], [0.032, 15.3, 14.347], [-0.004, 18.386, 14.352], [2.046, 18.385, 14.317], [2.069, -0.016, 14.312], [2.056, 3.047, 14.328], [2.075, 6.124, 14.316], [2.061, 9.202, 14.312], [2.025, 12.277, 14.313], [2.13, 15.333, 14.302], [2.062, 19.917, 13.042], [2.063, 1.534, 13.024], [2.064, 4.588, 13.051], [2.065, 7.661, 13.05], [2.051, 10.731, 13.035], [2.076, 13.787, 13.03], [2.074, 16.854, 13.046], [4.139, 16.863, 12.984], [4.126, 19.892, 12.967], [4.128, 1.518, 12.982], [4.13, 4.582, 12.989], [4.126, 7.672, 12.995], [4.119, 10.755, 12.991], [4.136, 13.8, 12.988], [4.13, 18.392, 11.498], [4.13, 0.0, 11.498], [4.13, 3.065, 11.498], [4.13, 6.131, 11.498], [4.13, 9.196, 11.498], [4.13, 12.261, 11.498], [4.13, 15.327, 11.498], [2.065, 15.327, 11.441], [2.065, 18.392, 11.441], [2.065, 0.0, 11.441], [2.065, 3.065, 11.441], [2.065, 6.131, 11.441], [2.065, 9.196, 11.441], [2.065, 12.261, 11.441], [2.065, 16.859, 9.94], [2.065, 19.925, 9.94], [2.065, 1.533, 9.94], [2.065, 4.598, 9.94], [2.065, 7.663, 9.94], [2.065, 10.729, 9.94], [2.065, 13.794, 9.94], [0.0, 13.794, 9.982], [0.0, 16.859, 9.982], [0.0, 19.925, 9.982], [0.0, 1.533, 9.982], [0.0, 4.598, 9.982], [0.0, 7.663, 9.982], [0.0, 10.729, 9.982], [4.13, 15.327, 8.377], [4.13, 18.392, 8.377], [4.13, 0.0, 8.377], [4.13, 3.065, 8.377], [4.13, 6.131, 8.377], [4.13, 9.196, 8.377], [4.13, 12.261, 8.377], [2.065, 12.261, 8.457], [2.065, 15.327, 8.457], [2.065, 18.392, 8.457], [2.065, 0.0, 8.457], [2.065, 3.065, 8.457], [2.065, 6.131, 8.457], [2.065, 9.196, 8.457], [2.065, 13.794, 7.168], [2.065, 16.859, 7.168], [2.065, 19.925, 7.168], [2.065, 1.533, 7.168], [2.065, 4.598, 7.168], [2.065, 7.663, 7.168], [2.065, 10.729, 7.168], [4.13, 10.729, 7.017], [4.13, 13.794, 7.017], [4.13, 16.859, 7.017], [4.13, 19.925, 7.017], [4.13, 1.533, 7.017], [4.13, 4.598, 7.017], [4.13, 7.663, 7.017]]}}, {"contact_thickness": "7 planes", "contact_strains": [0.0261, -0.0226], "area_A2": 88.61, "weight": 0.5, "values": {"electron_barrier_eV": -0.622, "hole_barrier_eV": 1.394, "work_function_of_slab_underside_eV": 3.102, "vacuum_level_change_on_adding_sheet_eV": 1.826, "rigid_work_of_separation_J_per_m2": 2.684, "spacing_between_outer_planes_A": 2.256}, "largest_force_eV_per_A": 0.023, "structure_from_learned_potential": {"cell_A": [[4.129, 0.0, 0.0], [0.0, 21.457, 0.0], [0.0, 0.0, 32.79]], "symbols": ["Bi", "Bi", "Se", "Se", "Se", "Bi", "Bi", "Se", "Se", "Se", "Bi", "Bi", "Se", "Se", "Se", "Bi", "Bi", "Se", "Se", "Se", "Bi", "Bi", "Se", "Se", "Se", "Bi", "Bi", "Se", "Se", "Se", "Ti", "Ti", "Ti", "Ti", "Ti", "Ti", "Ti", "N", "N", "N", "N", "N", "N", "N", "Ti", "Ti", "Ti", "Ti", "Ti", "Ti", "Ti", "N", "N", "N", "N", "N", "N", "N", "Ti", "Ti", "Ti", "Ti", "Ti", "Ti", "Ti", "N", "N", "N", "N", "N", "N", "N", "Ti", "Ti", "Ti", "Ti", "Ti", "Ti", "Ti", "N", "N", "N", "N", "N", "N", "N", "Ti", "Ti", "Ti", "Ti", "Ti", "Ti", "Ti", "N", "N", "N", "N", "N", "N", "N", "Ti", "Ti", "Ti", "Ti", "Ti", "Ti", "Ti", "N", "N", "N", "N", "N", "N", "N", "Ti", "Ti", "Ti", "Ti", "Ti", "Ti", "Ti", "N", "N", "N", "N", "N", "N", "N"], "positions_A": [[3.43, 10.895, 23.71], [5.497, 11.892, 19.863], [3.484, 13.3, 21.522], [3.652, 10.856, 18.052], [5.426, 12.091, 25.313], [5.444, 14.403, 23.736], [7.412, 15.8, 19.878], [5.223, 16.73, 21.691], [4.653, 14.227, 18.05], [7.545, 15.514, 25.273], [3.448, 18.067, 23.902], [5.864, 19.614, 20.176], [3.796, 20.531, 22.089], [3.876, 18.393, 18.407], [5.447, 18.942, 25.539], [5.699, 21.749, 24.211], [6.169, 22.687, 19.783], [5.714, 23.977, 22.502], [4.122, 22.596, 17.937], [7.821, 22.86, 25.79], [3.659, 25.255, 24.138], [6.051, 26.239, 19.98], [3.871, 27.44, 21.956], [4.018, 25.956, 17.998], [5.734, 26.661, 25.675], [5.751, 28.75, 23.958], [6.557, 29.211, 19.775], [5.349, 31.278, 21.758], [4.428, 29.155, 17.898], [7.828, 30.11, 25.367], [0.001, 0.015, 15.752], [-0.002, 3.03, 15.942], [0.001, 6.098, 15.93], [-0.022, 9.225, 15.91], [0.013, 12.28, 15.963], [0.008, 15.284, 15.817], [-0.002, 18.387, 15.827], [2.041, 18.386, 15.807], [2.066, -0.021, 15.782], [2.06, 3.04, 15.814], [2.08, 6.12, 15.803], [2.066, 9.207, 15.798], [2.041, 12.284, 15.812], [2.134, 15.343, 15.78], [2.062, 19.915, 14.505], [2.064, 1.532, 14.494], [2.067, 4.578, 14.524], [2.062, 7.663, 14.52], [2.06, 10.75, 14.519], [2.076, 13.793, 14.497], [2.073, 16.86, 14.509], [4.138, 16.866, 14.486], [4.127, 19.893, 14.462], [4.13, 1.526, 14.447], [4.132, 4.577, 14.477], [4.128, 7.669, 14.479], [4.126, 10.759, 14.488], [4.138, 13.798, 14.476], [4.13, 18.392, 12.951], [4.13, 0.0, 12.951], [4.13, 3.065, 12.951], [4.13, 6.131, 12.951], [4.13, 9.196, 12.951], [4.13, 12.261, 12.951], [4.13, 15.327, 12.951], [2.065, 15.327, 12.924], [2.065, 18.392, 12.924], [2.065, 0.0, 12.924], [2.065, 3.065, 12.924], [2.065, 6.131, 12.924], [2.065, 9.196, 12.924], [2.065, 12.261, 12.924], [2.065, 16.859, 11.444], [2.065, 19.925, 11.444], [2.065, 1.533, 11.444], [2.065, 4.598, 11.444], [2.065, 7.663, 11.444], [2.065, 10.729, 11.444], [2.065, 13.794, 11.444], [0.0, 13.794, 11.446], [0.0, 16.859, 11.446], [0.0, 19.925, 11.446], [0.0, 1.533, 11.446], [0.0, 4.598, 11.446], [0.0, 7.663, 11.446], [0.0, 10.729, 11.446], [4.13, 15.327, 9.94], [4.13, 18.392, 9.94], [4.13, 0.0, 9.94], [4.13, 3.065, 9.94], [4.13, 6.131, 9.94], [4.13, 9.196, 9.94], [4.13, 12.261, 9.94], [2.065, 12.261, 9.971], [2.065, 15.327, 9.971], [2.065, 18.392, 9.971], [2.065, 0.0, 9.971], [2.065, 3.065, 9.971], [2.065, 6.131, 9.971], [2.065, 9.196, 9.971], [2.065, 13.794, 8.394], [2.065, 16.859, 8.394], [2.065, 19.925, 8.394], [2.065, 1.533, 8.394], [2.065, 4.598, 8.394], [2.065, 7.663, 8.394], [2.065, 10.729, 8.394], [4.13, 10.729, 8.435], [4.13, 13.794, 8.435], [4.13, 16.859, 8.435], [4.13, 19.925, 8.435], [4.13, 1.533, 8.435], [4.13, 4.598, 8.435], [4.13, 7.663, 8.435], [0.0, 12.261, 7.166], [0.0, 15.327, 7.166], [0.0, 18.392, 7.166], [0.0, 0.0, 7.166], [0.0, 3.065, 7.166], [0.0, 6.131, 7.166], [0.0, 9.196, 7.166], [2.065, 9.196, 7.0], [2.065, 12.261, 7.0], [2.065, 15.327, 7.0], [2.065, 18.392, 7.0], [2.065, 0.0, 7.0], [2.065, 3.065, 7.0], [2.065, 6.131, 7.0]]}, "structure_after_dft": {"cell_A": [[4.129, 0.0, 0.0], [0.0, 21.457, 0.0], [0.0, 0.0, 32.79]], "symbols": ["Bi", "Bi", "Se", "Se", "Se", "Bi", "Bi", "Se", "Se", "Se", "Bi", "Bi", "Se", "Se", "Se", "Bi", "Bi", "Se", "Se", "Se", "Bi", "Bi", "Se", "Se", "Se", "Bi", "Bi", "Se", "Se", "Se", "Ti", "Ti", "Ti", "Ti", "Ti", "Ti", "Ti", "N", "N", "N", "N", "N", "N", "N", "Ti", "Ti", "Ti", "Ti", "Ti", "Ti", "Ti", "N", "N", "N", "N", "N", "N", "N", "Ti", "Ti", "Ti", "Ti", "Ti", "Ti", "Ti", "N", "N", "N", "N", "N", "N", "N", "Ti", "Ti", "Ti", "Ti", "Ti", "Ti", "Ti", "N", "N", "N", "N", "N", "N", "N", "Ti", "Ti", "Ti", "Ti", "Ti", "Ti", "Ti", "N", "N", "N", "N", "N", "N", "N", "Ti", "Ti", "Ti", "Ti", "Ti", "Ti", "Ti", "N", "N", "N", "N", "N", "N", "N", "Ti", "Ti", "Ti", "Ti", "Ti", "Ti", "Ti", "N", "N", "N", "N", "N", "N", "N"], "positions_A": [[3.376, 10.922, 23.609], [5.406, 11.948, 19.826], [3.392, 13.358, 21.552], [3.546, 10.944, 18.061], [5.361, 12.131, 25.19], [5.365, 14.485, 23.676], [7.349, 15.803, 19.869], [5.16, 16.825, 21.728], [4.907, 14.445, 18.194], [7.447, 15.628, 25.227], [3.351, 18.111, 23.829], [5.861, 19.552, 20.142], [3.794, 20.676, 21.989], [3.852, 18.428, 18.422], [5.347, 19.018, 25.473], [5.666, 21.746, 24.149], [6.261, 22.608, 19.83], [5.639, 24.037, 22.48], [4.186, 22.586, 17.975], [7.794, 22.844, 25.74], [3.606, 25.253, 24.124], [6.002, 26.204, 19.94], [3.869, 27.384, 21.894], [3.982, 25.975, 17.994], [5.664, 26.72, 25.627], [5.714, 28.766, 23.863], [6.605, 29.199, 19.808], [5.261, 31.265, 21.669], [4.472, 29.198, 17.927], [7.802, 30.116, 25.255], [-0.004, -0.002, 15.789], [-0.002, 3.037, 15.937], [0.007, 6.104, 15.933], [-0.026, 9.225, 15.912], [-0.001, 12.254, 15.906], [0.026, 15.296, 15.842], [-0.0, 18.387, 15.849], [2.046, 18.384, 15.8], [2.07, -0.015, 15.792], [2.056, 3.048, 15.814], [2.077, 6.124, 15.8], [2.064, 9.204, 15.795], [2.021, 12.277, 15.797], [2.134, 15.333, 15.782], [2.062, 19.916, 14.528], [2.063, 1.537, 14.503], [2.065, 4.588, 14.534], [2.066, 7.663, 14.53], [2.052, 10.732, 14.514], [2.075, 13.782, 14.511], [2.076, 16.852, 14.532], [4.14, 16.862, 14.483], [4.126, 19.892, 14.465], [4.128, 1.517, 14.48], [4.131, 4.583, 14.487], [4.128, 7.671, 14.491], [4.119, 10.757, 14.489], [4.137, 13.799, 14.484], [4.13, 18.392, 12.985], [4.13, 0.0, 12.985], [4.13, 3.065, 12.985], [4.13, 6.131, 12.985], [4.13, 9.196, 12.985], [4.13, 12.261, 12.985], [4.13, 15.327, 12.985], [2.065, 15.327, 12.93], [2.065, 18.392, 12.93], [2.065, 0.0, 12.93], [2.065, 3.065, 12.93], [2.065, 6.131, 12.93], [2.065, 9.196, 12.93], [2.065, 12.261, 12.93], [2.065, 16.859, 11.462], [2.065, 19.925, 11.462], [2.065, 1.533, 11.462], [2.065, 4.598, 11.462], [2.065, 7.663, 11.462], [2.065, 10.729, 11.462], [2.065, 13.794, 11.462], [0.0, 13.794, 11.456], [0.0, 16.859, 11.456], [0.0, 19.925, 11.456], [0.0, 1.533, 11.456], [0.0, 4.598, 11.456], [0.0, 7.663, 11.456], [0.0, 10.729, 11.456], [4.13, 15.327, 9.943], [4.13, 18.392, 9.943], [4.13, 0.0, 9.943], [4.13, 3.065, 9.943], [4.13, 6.131, 9.943], [4.13, 9.196, 9.943], [4.13, 12.261, 9.943], [2.065, 12.261, 9.986], [2.065, 15.327, 9.986], [2.065, 18.392, 9.986], [2.065, 0.0, 9.986], [2.065, 3.065, 9.986], [2.065, 6.131, 9.986], [2.065, 9.196, 9.986], [2.065, 13.794, 8.381], [2.065, 16.859, 8.381], [2.065, 19.925, 8.381], [2.065, 1.533, 8.381], [2.065, 4.598, 8.381], [2.065, 7.663, 8.381], [2.065, 10.729, 8.381], [4.13, 10.729, 8.454], [4.13, 13.794, 8.454], [4.13, 16.859, 8.454], [4.13, 19.925, 8.454], [4.13, 1.533, 8.454], [4.13, 4.598, 8.454], [4.13, 7.663, 8.454], [0.0, 12.261, 7.171], [0.0, 15.327, 7.171], [0.0, 18.392, 7.171], [0.0, 0.0, 7.171], [0.0, 3.065, 7.171], [0.0, 6.131, 7.171], [0.0, 9.196, 7.171], [2.065, 9.196, 7.019], [2.065, 12.261, 7.019], [2.065, 15.327, 7.019], [2.065, 18.392, 7.019], [2.065, 0.0, 7.019], [2.065, 3.065, 7.019], [2.065, 6.131, 7.019]]}}], "notes_on_the_results": {"notes": ["in the slab's own method the sheet's conduction edge lies at −0.10 eV from the Fermi level, so with 0.1 eV of smearing electrons enter that band and hold the Fermi level there; the electron barrier uses HSE06's edge with its spin–orbit shift, which lies at −0.51 eV from that one", "a negative electron barrier means that there is none, and its size is overstated, by up to 0.51 eV, since in the slab's own method, which has no spin–orbit coupling, that band begins to fill so much later", "a bond in the sheet has changed by over 10%, so the barriers only say where the free sheet's edges would lie"]}, "run_times": ["starting structure from the learned potential PET-MAD, 2 runs (114 to 128 atoms): 115 to 142 s each on 16 vCPUs (AMD EPYC).", "r²SCAN+rVV10 relaxation in our DFT code, 2 runs (114 to 128 atoms): 516 to 641 s each on 60 vCPUs (AMD EPYC).", "r²SCAN+rVV10 single point in our DFT code, 2 runs (114 to 128 atoms): 148 to 236 s each on 60 vCPUs (AMD EPYC).", "r²SCAN+rVV10 single points on the whole and its two parts in our DFT code, 2 runs (114 to 128 atoms): 276 to 338 s each on 60 vCPUs (AMD EPYC).", "HSE06 run on the free sheet of Bi₂Se₃ for its spin–orbit shifts, without the coupling, started from r²SCAN, in our DFT code (5 atoms): 58 s on 16 vCPUs (Intel Xeon).", "HSE06 run on the free sheet of Bi₂Se₃ for its spin–orbit shifts, with the coupling, started from r²SCAN, in our DFT code (5 atoms): 725 s on 16 vCPUs (Intel Xeon)."]}